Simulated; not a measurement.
{"formula": "Ca5Si2O8(SO4)", "space_group": "Pnma", "property": "band gap", "method": {"name": "HSE06, without phonons or spin–orbit coupling, but for the values that name the coupling", "program": "dft"}, "notes": ["HSE06's band edges were sought on its k-mesh, at points where the ground state's bands lie at or near their edges, and where its own levels pointed to a narrower gap. So a place that symmetry doesn't fix is usually taken from those bands, and is only rough.", "Coordinates of k are in the reciprocal axes of the conventional cell."], "structure": {"cell": {"a": 6.834, "b": 15.364, "c": 10.167}, "sites": [["Ca", "4c", 0.0482, 0.25, 0.1896], ["Ca", "8d", 0.1366, 0.5867, 0.5678], ["Ca", "8d", 0.144, 0.5963, 0.1589], ["Si", "8d", 0.1534, 0.5747, 0.8668], ["S", "4c", 0.0183, 0.25, 0.587], ["O", "4c", 0.2334, 0.25, 0.6015], ["O", "4c", 0.4556, 0.25, 0.0528], ["O", "8d", 0.0322, 0.1098, 0.0451], ["O", "8d", 0.0625, 0.6704, 0.3516], ["O", "8d", 0.1112, 0.0085, 0.7695], ["O", "8d", 0.1812, 0.0503, 0.4764], ["O", "8d", 0.2144, 0.6543, 0.7691]], "relaxed_in": "r²SCAN", "starting_structure": "a measured one from the Crystallography Open Database"}, "values": {"band_gap_eV": 6.2, "gap_type": "indirect, but nearly direct", "valence_top_at": "near k = (0, 0, 0.38)", "conduction_bottom_at": "Γ", "least_direct_gap_eV": 6.22, "least_direct_gap_at": "Γ", "band_gap_with_spin_orbit_eV": 6.2}, "ground_state": {"method": "r²SCAN", "program": "dft", "energy_above_hull_meV_per_atom": 2, "band_gap_eV": 5.12, "magnetic_order": "none"}, "notes_on_the_results": {"notes": ["At their nearest, the two edges' k-points lie 0.23 Å⁻¹ apart.", "Spin–orbit coupling doesn't change the gap in r²SCAN on this structure, and so is taken not to change HSE06's."], "on_the_method": {"known_error": "In our tests on 19 crystals other than halides to which it gave over 6 eV, HSE06 missed the measured gap, mostly an edge of absorption, by 0.65 eV on average, and was usually too narrow."}}, "run_times": {"this_property": ["HSE06 single point with band energies (80 atoms, 6 k-points, bands at 7 k-points): 1.7 min on 32 vCPUs (AMD EPYC).", "r²SCAN+SOC single point with band energies (80 atoms, 12 k-points, with a search for the band edges over many further k-points): 4.7 min on 16 vCPUs (AMD EPYC).", "Together these used 2.2 vCPU-hours.", "Of these, the runs added for a study of the band edges with spin–orbit coupling (methods run: r²SCAN+SOC) used 75 vCPU-minutes.", "A calculation may also rest on runs that weren't added for it."]}}